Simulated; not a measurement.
{"step": "Ti(N(CH3)2)Cl* → TiCl* + N(CH3)2*", "face": "Ti₅Si₃(0001)", "about": "Part of a network of reactions for the thermal atomic layer deposition of Ti5Si3 on itself. The slab was cut from the crystal at rev-vdW-DF2's lattice (a = 7.444, c = 5.105 Å), and is 7.7 Å thick, with its lowest 53% of atoms held and Si and Ti outermost. In rev-vdW-DF2 it had the lowest surface energy of 13 endings of 3 low-index faces that aren't polar, each in its smallest cell, at chemical potentials midway between those of the film's equilibria with its two neighbouring solids. It's a magnet in rev-vdW-DF2, with up to 0.3 μB on an atom, and the learned potentials that proposed its structures take no spin. In rev-vdW-DF2's tests of this slab with Cl, CO and an adatom, a finer k-mesh than the energies' moved an energy of adsorption by up to 0.005 eV (0.2%), and more held layers by 0.08 eV (3.8%), where the percentages are of those energies' mean size. The moments lie in the slab's held underside, and the calculated crystal has none. They vary by a few μB a cell with the method and the k-mesh, at little cost in energy. r²SCAN+rVV10 would make the clean slab a stronger magnet, and 10 meV an atom lower than without spin, but that state isn't used.", "method": "Plane-wave PAW DFT in our DFT code. rev-vdW-DF2 made the structures and vibrations, from starts that learned potentials proposed, and r²SCAN+rVV10, optB88-vdW and RPBE are single points on those structures. optB88-vdW is close kin to rev-vdW-DF2, so their agreement shows little, and RPBE has no dispersion, so it binds large fragments too weakly. A star marks what is adsorbed. Each fragment is alone in its cell on a clean face, where a film that grows is crowded and rough. Energies are electronic, with no zero-point energy unless they say so. The slab is Ti54Si36, with its lowest 48 atoms held, in a cell of 1.44 nm² by 25 Å, with a dipole correction. Its k-mesh is 2×2 shifted for structures and 3×3 shifted for energies, which are extrapolated from a Gaussian smearing of 0.2 eV. Each energy had a search for lower electronic states. rev-vdW-DF2's also tested for a magnet, and the other methods have spin only where it found one. Wavenumbers are with the slab held still, so by the reduced mass the stretch of a bond to one of its atoms is too low, by up to about half where that atom is much the lighter. Reactants and products are each at their lowest found, and apart, from runs that aren't among those timed here. Atoms count as bonded within 1.22 times the sum of their covalent radii plus 0.1 Å, and hollows of different stacking aren't told apart.", "search": "The learned potential PET-MAD began 18 scans and 40 guesses with the bonds half made, and refined the lowest, which it also tried at 24 other places. Another learned potential climbed from 32 copies of the lowest tops. DFT tried 3 of the lowest paths, and a lower one may exist. Moves between sites and conformers are taken to be faster than the step. One calculator jumped between all these structures, which is the likely cause of any warning on its trajectory's energy.", "known_errors": ["Against 15 barriers of small molecules on Ru, Rh, Ir and NiAl, derived from measurements (three are those of functionals that match molecular beams, one of them RPBE), the mean absolute error was 0.41 eV (46% of the mean size) in rev-vdW-DF2, 0.50 (55%) in r²SCAN+rVV10, 0.35 (39%) in optB88-vdW and 0.16 (18%) in RPBE. On average rev-vdW-DF2 put the 7 from the gas 0.56 eV (77%) too low, the 5 splittings on the surface 0.29 eV (31%) too low and the 3 recombinations 0.28 eV (22%) too high. In rev-vdW-DF2, 29 differences between them of over 0.2 eV (0.87 on average) were 58% off, and 86% had the right sign. So rev-vdW-DF2 missed our pass mark (0.2 eV and 25%, with differences under 50% off and 85% right in sign). RPBE met it. Trends between faces are barely tested. No measured case had a halogen, a precursor or a large ligand, or was on Mo or a silicide.", "In all 26 whole reactions that were checked against tabulated enthalpies (of metal halides, carbonyls and RuO₄), all four methods put the way from the gaseous precursor to the film too far uphill, by a mean 1.6 to 1.9 eV a molecule (47% to 57% of the mean size). Their spread doesn't show this error, and how it's shared among the steps is unknown.", "A random 162 steps were searched again on PET-MAD alone, about three times as hard and from another seed. In rev-vdW-DF2 its top was over 0.1 eV lower (about 14% of a typical barrier) in 24, and that much higher in 11. Only 10 of the lower ones were converged saddles that lead to the products, and those were at most 0.5 eV lower.", "As a test of the program alone, VASP made r²SCAN+rVV10 single points on the same structures for 1099 steps of smaller fragments without spin. Its barriers differed from our DFT code's by a mean 0.004 eV (0.6% of their mean size), and by at most 0.03."], "outcome": "The top is a saddle that was converged on DFT's forces, with a negative curvature along its mode. DFT relaxations from its two sides gave the structures before and after it. Those could stop at 0.05 eV/Å, so either may be a shelf and no true minimum.", "top_above_the_reactants_eV": {"rev-vdW-DF2": 0.53, "r²SCAN+rVV10": 0.6, "optB88-vdW": 0.52, "RPBE": 0.53, "range": "0.08 eV, 15% of their mean size (0.08 eV without RPBE)"}, "reaction_energy_eV": {"rev-vdW-DF2": -0.05, "r²SCAN+rVV10": -0.05, "optB88-vdW": 0.03, "RPBE": 0.17, "range": "0.22 eV, of values near zero (0.08 eV without RPBE)", "signs": "differ, but only by RPBE's"}, "rates": {"about": "By transition-state theory, at kT/h over the highest in free energy of the top and the two sides, with no tunnelling, diffusion or count of equivalent paths. Where two fragments meet, a constant is per site, and is to be multiplied by both coverages. The adsorbate's atoms vibrate harmonically on a rigid slab, with imaginary modes and those under 50 cm⁻¹ raised to that, which understates the entropy of what is loosely bound.", "°C": [200, 300, 400], "forward": {"rev-vdW-DF2_zero_point_change_to_the_top_eV": -0.01, "rev-vdW-DF2_prefactor_over_the_top_at_300_°C_per_s": "2.8e+12", "log10_rate_constant_per_s": {"rev-vdW-DF2": [6.9, 7.9, 8.6], "r²SCAN+rVV10": [6.2, 7.3, 8.1], "optB88-vdW": [7.0, 8.0, 8.7], "RPBE": [7.0, 7.9, 8.6], "range": [0.8, 0.7, 0.6], "range_without_RPBE": [0.8, 0.7, 0.6]}}, "backward": {"rev-vdW-DF2_zero_point_change_to_the_top_eV": -0.01, "rev-vdW-DF2_prefactor_over_the_top_at_300_°C_per_s": "1.3e+13", "log10_rate_constant_per_s": {"rev-vdW-DF2": [6.9, 8.1, 8.8], "r²SCAN+rVV10": [6.2, 7.5, 8.3], "optB88-vdW": [8.0, 8.9, 9.6], "RPBE": [9.4, 10.1, 10.6], "range": [3.2, 2.6, 2.3], "range_without_RPBE": [1.8, 1.4, 1.3]}}}, "in_rev-vdW-DF2": {"apart": {"Ti(N(CH3)2)Cl*": "Ti to 3 Si and 4 Ti; N to 1 Ti; Cl to 1 Ti", "TiCl*": "Ti to 3 Si and 4 Ti; Cl to 1 Ti", "N(CH3)2*": "C to 1 Ti (×2); H to 1 Ti (×2); N to 3 Ti"}, "along_the_path": {"before": {"eV_against_the_top_on_the_structures_mesh": -0.51, "parting_Ti1–N6_Å": 2.12, "bonded": "Ti to 3 Si and 4 Ti; N to 1 Ti; Cl to 1 Ti"}, "top": {"eV_against_the_top_on_the_structures_mesh": 0.0, "parting_Ti1–N6_Å": 3.3, "bonded": "Ti to 3 Si and 4 Ti; N to 1 Ti; Cl to 1 Ti"}, "after": {"eV_against_the_top_on_the_structures_mesh": -0.59, "parting_Ti1–N6_Å": 4.2, "bonded": "Ti to 3 Si and 4 Ti; C to 1 Ti (×2); H to 1 Ti (×2); N to 3 Ti; Cl to 1 Ti"}}, "at_the_top": {"bonds_to_the_slab_Å": {"Ti1–Ti(s)": [2.52, 2.94, 3.02, 3.3], "Ti1–Si(s)": [2.62, 2.63, 2.63], "N6–Ti(s)": [1.99], "Cl11–Ti(s)": [2.52]}, "own_bonds_Å": {"C2–N6": 1.47, "N6–C7": 1.46, "Ti1–Cl11": 2.41}, "bader_charge_e": -0.15, "bader_charges_e": {"Ti1": 1.08, "C2": 0.29, "N6": -1.14, "C7": 0.3, "Cl11": -0.7}, "work_function_eV": {"clean": 4.54, "with_it": 4.08}, "d_band_centre_of_the_bonded_atoms_when_clean_eV": 1.02, "moment_of_the_cell_μB": {"clean": 2.07, "with_it": 3.78}, "largest_move_of_a_slab_atom_Å": 0.3, "wavenumbers_cm-1": "37i 83 89 118 139 145 163 181 204 220 266 294 310 348 496 897 1010 1050 1090 1100 1193 1357 1389 1407 1414 1437 1470 2761 2869 2890 2914 2920 2993", "structure_Å": "Ti1 0.00 0.00 1.22; C2 3.00 2.26 2.81; H3 3.68 1.50 2.41; H4 2.55 1.86 3.74; H5 3.59 3.15 3.09; N6 1.94 2.59 1.84; C7 1.00 3.51 2.46; H8 0.10 3.66 1.82; H9 1.47 4.48 2.71; H10 0.58 3.09 3.39; Cl11 -1.86 0.90 2.47; Ti(s) 0.11 -0.18 -1.29; Ti(s) 2.18 1.75 0.05; Ti(s) 0.61 -2.92 -0.20; Ti(s) -2.57 0.81 0.05; Si(s) 2.21 -0.95 0.14; Si(s) -1.69 -1.60 -0.01; Si(s) -0.33 2.12 -0.30"}}, "doubts": ["Some of these results are doubtful; see the notes after them."], "notes_on_the_results": {"doubts": ["Ti(N(CH3)2)Cl* has no spin in r²SCAN+rVV10, which would make the slab a stronger magnet. Its energy includes rev-vdW-DF2's change with spin less the clean slab's, of -0.04 eV.", "Ti(N(CH3)2)Cl* had the program's warning on its electronic state: unconfirmed state.", "TiCl* has no spin in r²SCAN+rVV10, which would make the slab a stronger magnet. Its energy includes rev-vdW-DF2's change with spin less the clean slab's, of -0.07 eV.", "N(CH3)2* has no spin in r²SCAN+rVV10, which would make the slab a stronger magnet. Its energy includes rev-vdW-DF2's change with spin less the clean slab's, of -0.04 eV.", "N(CH3)2* had the program's warning on its electronic state: unconfirmed state.", "The top has no spin in r²SCAN+rVV10, which would make the slab a stronger magnet. Its energy includes rev-vdW-DF2's change with spin less the clean slab's, of -0.04 eV.", "The top had the program's warning on its electronic state: unconfirmed state."]}, "run_times": ["a search for a fragment's poses with the learned potential PET-MAD (101 atoms): 1,514 s on 16 vCPUs (Intel Xeon).", "a search for a step's saddles with the learned potential PET-MAD (101 atoms): 1,992 s on 16 vCPUs (AMD EPYC).", "rev-vdW-DF2 search for a saddle and its ends in our DFT code, with the learned potential PET-MAD choosing the steps (101 atoms): 2,561 s on 16 vCPUs (AMD EPYC).", "rev-vdW-DF2 relaxation of a slab in our DFT code (90 atoms): 360 s on 16 vCPUs (AMD EPYC).", "rev-vdW-DF2 single point on a slab in our DFT code, with a search for lower electronic states, 4 runs (90 to 101 atoms): 38 to 9,352 s each on 16 vCPUs (AMD EPYC, Intel Xeon).", "r²SCAN+rVV10 single point on a slab in our DFT code, with a search for lower electronic states, 2 runs (90 to 101 atoms): 211 to 334 s each on 16 vCPUs (AMD EPYC, Intel Xeon).", "optB88-vdW single point on a slab in our DFT code, with a search for lower electronic states (90 atoms): 889 s on 16 vCPUs (AMD EPYC).", "RPBE single point on a slab in our DFT code, with a search for lower electronic states (90 atoms): 1,175 s on 16 vCPUs (AMD EPYC).", "searches for saddles and their ends with a learned potential, and not DFT (101 atoms): 49 s on one shared H100.", "rev-vdW-DF2 single point on a slab in our DFT code, with a search for lower electronic states (101 atoms): 1,101 s on 32 vCPUs (AMD EPYC).", "optB88-vdW single point on a slab in our DFT code, with a search for lower electronic states (101 atoms): 1,383 s on 32 vCPUs (Intel Xeon).", "RPBE single point on a slab in our DFT code, with a search for lower electronic states (101 atoms): 228 s on 32 vCPUs (AMD EPYC).", "rev-vdW-DF2 force constants of an adsorbate by finite differences in our DFT code, 2 runs (101 atoms): 3,560 to 3,871 s each on 16 vCPUs (Intel Xeon)."]}